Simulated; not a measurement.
{"formula": "CaRhAuGa2", "space_group": "P4/nmm", "property": "plasma frequency and Fermi velocity", "method": {"name": "r²SCAN", "program": "The DFT code and BoltzTraP2 26.3.1", "known_error": "In our tests on 28 metals, its plasma frequencies missed the measured ones by 13% in the median and were mostly too high, most of all in the magnets Fe and FeSn, at 1.7 and 2.6 times the measured."}, "notes": ["BoltzTraP2 interpolated the bands from 276 irreducible k-points. The sums over the Fermi surface are at 300 K, without spin–orbit coupling. The plasma frequency is Drude's, unscreened. All electrons are taken to have one mean free path λ, which isn't calculated. Correlations that make electrons heavier are left out."], "structure": {"origin_choice": 2, "cell": {"a": 4.453, "c": 9.72}, "sites": [["Ca", "2c", 0.25, 0.25, 0.251], ["Rh", "2c", 0.25, 0.25, 0.6117], ["Au", "2a", 0.75, 0.25, 0], ["Ga", "2b", 0.75, 0.25, 0.5], ["Ga", "2c", 0.25, 0.25, 0.8587]], "relaxed_in": "r²SCAN", "starting_structure": "a calculated one from the Open Quantum Materials Database"}, "values": {"plasma_frequency_eV": 4.97, "rms_fermi_velocity_1e5_m_per_s": 6.19, "resistivity_times_mean_free_path_1e-16_ohm_m2": 13.3, "lowest_plasma_frequency_eV": 3.84, "highest_plasma_frequency_eV": 5.45, "resistivity_times_mean_free_path_along_best_axis_1e-16_ohm_m2": 11.1, "resistivity_times_mean_free_path_along_worst_axis_1e-16_ohm_m2": 22.1}, "ground_state": {"method": "r²SCAN", "program": "dft", "energy_above_hull_meV_per_atom": 95, "magnetic_order": "none"}, "notes_on_the_results": {"notes": ["The plasma frequency is 5.45 eV in the ab plane and 3.84 along c, with a root mean square of 4.97. On their own k-mesh, these sums have 0.48 states per eV and atom at the Fermi level.", "The resistivity times λ is 11.1 × 10⁻¹⁶ Ω m² in the ab plane and 22.1 along c, with a harmonic mean of 13.3."]}, "run_times": {"this_property": ["r²SCAN single point with band energies (10 atoms, 256 k-points, bands at 50 k-points): 26 s on 4 vCPUs (Intel Xeon).", "r²SCAN single point with band energies, 4 runs (10 atoms, 256 k-points): from 11 s (bands at 320 k-points) to 24 s (bands at 276 k-points) on 16 vCPUs, summing to 59 s.", "BoltzTraP2, band interpolation and Boltzmann transport, 3 runs (10 atoms, 9 bands): from 6 s (50 irreducible k-points) to 7 s (276 irreducible k-points) on 4 vCPUs (AMD EPYC), summing to 20 s.", "Together these used 19 vCPU-minutes."]}}